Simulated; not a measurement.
{"formula": "Re2Al", "space_group": "I4/mmm", "property": "relaxed structure and ground state", "method": {"name": "r²SCAN", "program": "ABINIT 10.8.3", "in_general": "The crystal is relaxed with density functional theory in ABINIT, a plane-wave PAW code, using r²SCAN, a meta-GGA functional, with spin. DFT starts from a learned potential's guess (PET-MAD or PET-OMat) where that lies near the starting structure, and from the starting structure too where the guess goes far. A few collinear magnetic orders are tried wherever a moment survives, and the relaxation keeps the starting symmetry unless such an order lowers it. All this is at 0 K, for perfectly ordered crystals, without zero-point energy, spin–orbit coupling, a Hubbard U or long-range dispersion forces. ABINIT's PAW files are the JTH set, which was made with PBE."}, "values": {"volume_Å3_per_atom": 14.2, "density_g_per_cm3": 15.56, "formation_energy_eV_per_atom": -0.297, "band_gap_eV": 0.0, "magnetic_order": "none"}, "structure": {"cell": {"a": 2.985, "c": 9.566}, "sites": [["Re", "4e", 0, 0, 0.3307], ["Al", "2a", 0, 0, 0]], "relaxed_in": "r²SCAN", "starting_structure": "a calculated one from the Materials Project", "before_relaxation": {"space_group": "I4/mmm", "cell": {"a": 2.994, "c": 9.54}, "sites": [["Re", "4e", 0, 0, 0.331], ["Al", "2a", 0, 0, 0]]}}, "notes_on_the_results": {"notes": ["Relaxed Re₂Al: space group I4/mmm, 3 atoms in the primitive cell, 14.20 Å³ per atom, 15.56 g/cm³", "Neighbours: Re has 9 Re (4 at 2.61, 4 at 2.98 and 1 at 3.24 Å) and 4 Al at 2.66 Å [1 more Al at 3.16 Å]. Al has 8 Re at 2.66 Å and 4 Al at 2.98 Å.", "Formation energy: −0.297 eV per atom, from hcp Re (space group P6_3/mmc) and fcc Al (space group Fm-3m).", "Magnetism: no moments. No lower state came from starting with parallel spins.", "Band gap (r²SCAN): none, so it is a metal. The density of states at the Fermi level, averaged over about 0.1 eV, is 0.46 per eV per atom."]}, "run_times": {"this_calculation": ["ABINIT, r²SCAN single point, 3 runs (3 atoms, light settings): from 60 s (512 k-points) to 2.9 min (512 k-points, spin-polarised) on 16 vCPUs (AMD EPYC), summing to 5.1 min.", "The learned potential PET-OMat, finite-difference Hessian to precondition DFT's relaxation, 2 runs (3 atoms): 7 to 9 s each on 4 vCPUs (Intel Xeon).", "ABINIT, r²SCAN relaxation, 2 runs (3 atoms): 2.0 min (512 k-points, 2 steps) and 8.4 min (2,700 k-points, 3 steps) on 16 vCPUs (AMD EPYC).", "ABINIT, r²SCAN single point with band energies (3 atoms, 1,125 k-points, bands at 256 k-points): 2.2 min on 16 vCPUs (AMD EPYC).", "Together these used 4.8 vCPU-hours."]}}